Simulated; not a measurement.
{"material": "P6/mmm TaB₂(10-11) on Pm-3m Sr₃SnO(110)", "family": "joints between two conductors", "design": {"substrate": "Sr3SnO", "film": "TaB2", "fit": 1}, "method": "One abrupt interface between two stoichiometric slabs in vacuum, at 0 K, with the film strained to the substrate. Indices are on the axes of each space group's standard setting. Each crystal was relaxed beforehand in r²SCAN+rVV10 in VASP. The learned potential PET-MAD ranked its faces and endings, and with D3 chose the arrangement, and but for magnetic metals and some other magnets set the film's thinning and inner displacements and each slab's far face, which DFT holds as they are. r²SCAN+rVV10 in our DFT code (PAW, 480 eV, dipole correction) relaxed up to 6 Å on each side of the interface, and the same atoms of each slab alone, for up to three pairs of endings. The values are those of the pair with the highest work of separation less the cost of its two cuts, which is the potential's less what the bare slabs gain in DFT.", "check_against_measurements": {"summary": "The works were compared with published values for 30 pairs. The 6 pairs of solid elements, whose values rest on estimated surface energies, were 0.27 J/m² off (root mean square), but the 24 of a metal on a carbide, nitride or boride, mostly measured as liquid drops and then raised by 28% (the median by which the solid metals' calculated surface energies exceed their liquids' measured surface tensions), were 1.3 J/m² too high on average, and their differences hardly beat predicting none (1.15 against 1.26 J/m²). The work functions of 41 faces, nearly all of elements, were 0.31 eV off, and 0.11 eV too low on average. Works between other compounds, and the distance, are unchecked. About a fifth of the library was added after this comparison: most of its magnets, ordered alloys and semimetals, every crystal of over 24 atoms, and those with Pr, Nd or a noble gas.", "properties": {"work of separation": {"bar": "missed, with an error in a change of 1.18 J/m², against a bar of 0.45 and 1.44 for predicting no change", "least_change_taken_as_resolved": "1.45 J/m²"}, "contact potential": {"bar": "missed, with an error in a change of 0.41 eV, against a bar of 0.30 and 0.82 for predicting no change", "least_change_taken_as_resolved": "0.45 eV"}}}, "warnings": ["Nothing tests how far the two crystals would react in time, or whether this interface could be grown. Other faces, endings or oxygen contents can give very different values."], "caution": "Some of these results are doubtful; see the notes after them.", "substrate": {"formula": "Sr3SnO", "space_group": "Pm-3m", "lattice_lengths_A": [5.131, 5.131, 5.131], "face": "(110)", "cells_in_the_ending": 1, "outer_planes_before_relaxing": "Sr, SrSnO at 1.8 Å (the cut goes through a plane of Sr₂, and leaves it partly filled, with Sr)", "on_the_relaxed_bare_face": "each element's outermost atom lies at a depth of 0.0 Å for Sr, 1.4 Å for O and 1.6 Å for Sn", "bare_work_function_eV": 1.86}, "film": {"formula": "TaB2", "space_group": "P6/mmm", "lattice_lengths_A": [3.082, 3.082, 3.31], "face": "(10-11)", "cells_in_the_ending": 1, "outer_planes_before_relaxing": "B, Ta at 0.3 Å, B at 0.7 Å, B at 2.1 Å", "on_the_relaxed_bare_face": "each element's outermost atom lies at a depth of 0.0 Å for B and 0.4 Å for Ta", "note": "The lattice lengths are the unstrained crystal's, and the bare levels the strained film's.", "bare_work_function_eV": 4.47}, "fit": "6 cells of TaB₂(10-11) on 2 of Sr₃SnO(110), with [1-210] along [1-11], in 74.5 Å² and 148 atoms; the film is strained by −1.5% and −3.9% in the plane and +1.3% along its normal", "values": {"work_of_separation_J_per_m2": 1.18, "shortest_distance_across_A": 2.7, "contact_potential_eV": 2.61}, "standard_errors": {}, "definitions": {"work_of_separation_J_per_m2": "The energy to part the interface into two relaxed slabs, with the film still strained.", "shortest_distance_across_A": "The shortest distance between an atom of the substrate and one of the film.", "contact_potential_eV": "The film's work function less the substrate's, on the bare faces that join."}, "search": ["the learned potential PET-MAD, with D3's dispersion, relaxed 32 placings, and has a work of separation of 1.37 J/m² for this one", "Sr₃SnO ends, before relaxing and in one cell of its face, in Sr, SrSnO at 1.8 Å (the cut goes through a plane of Sr₂, and leaves it partly filled, with Sr)", "TaB₂ ends, before relaxing and in one cell of its face, in B, Ta at 0.3 Å, B at 0.7 Å, B at 2.1 Å"], "other_endings": [], "bonding": "shortest distance across 2.70 Å (B–Sr, the film's atom first); contacts within 1.17 times their covalent radii and 0.7 Å of both atoms' shortest: B–Sr 13.4 per nm² at 2.70–3.23 Å, Ta–Sr 1.3 per nm² at 3.79 Å", "structure": {"cell_A": [[5.131, 7.256, 0.0], [-5.131, 7.256, 0.0], [0.0, 0.0, 40.32]], "symbols": "Sr Sr Sn O Sr Sr Sr Sn O Sr Sr Sr Sn O Sr Sr Sr Sn O Sr Sr Sr Sn O Sr Sr Sr Sn O Sr Sr Sr Sn O Sr Sr Sr Sn O Sr B Ta B B Ta B B Ta B B Ta B B Ta B B Ta B B Ta B B Ta B B Ta B B Ta B B Ta B B Ta B B Ta B B Ta B B Ta B B Ta B B Ta B B Ta B B Ta B B Ta B B Ta B B Ta B B Ta B B Ta B B Ta B B Ta B B Ta B B Ta B B Ta B B Ta B B Ta B B Ta B B Ta B B Ta B B Ta B B Ta B", "substrate_atoms": 40, "positions_from_the_learned_potential_A": [[-2.57, 9.48, 6.72], [-0.0, 14.38, 8.06], [-0.0, 3.52, 8.26], [-2.57, 7.49, 8.14], [2.57, 5.33, 9.74], [-2.57, 8.93, 10.13], [-0.0, 3.67, 11.79], [-0.0, 14.46, 11.77], [-2.57, 10.88, 11.79], [-2.57, 9.07, 13.59], [2.57, 5.44, 13.59], [-0.0, 0.08, 15.44], [0.0, 3.6, 15.4], [-2.55, 7.23, 15.38], [2.65, 5.23, 17.05], [-2.53, 9.04, 17.46], [0.09, 3.42, 19.6], [0.02, 0.05, 18.85], [2.59, 3.78, 18.97], [2.67, 5.98, 20.23], [2.56, 9.48, 6.72], [-0.0, 7.12, 8.06], [-0.0, 10.77, 8.26], [2.56, 7.49, 8.14], [-2.57, 5.33, 9.74], [2.56, 8.93, 10.13], [-0.0, 10.93, 11.79], [-0.0, 7.2, 11.77], [2.56, 10.88, 11.79], [2.57, 9.07, 13.59], [-2.57, 5.44, 13.59], [-0.0, 7.25, 15.47], [-0.0, 10.8, 15.33], [2.55, 7.22, 15.37], [-2.64, 5.22, 17.05], [2.51, 9.02, 17.49], [-0.06, 10.47, 19.8], [-0.06, 7.18, 19.15], [2.45, 10.95, 18.94], [-2.79, 5.69, 20.24], [1.16, 11.44, 33.6], [-1.69, 4.38, 33.17], [-3.63, 5.76, 33.21], [0.61, 13.64, 31.51], [1.22, 11.39, 31.18], [-0.71, 12.76, 30.83], [-2.49, 4.95, 29.44], [-4.42, 6.31, 29.08], [1.34, 11.31, 28.73], [0.44, 11.94, 27.33], [-2.34, 4.84, 26.98], [-4.28, 6.21, 26.63], [2.5, 10.48, 25.22], [0.58, 11.85, 24.87], [-2.24, 4.77, 24.54], [-3.13, 5.41, 22.99], [2.61, 10.41, 22.88], [0.64, 11.81, 22.43], [-2.26, 6.6, 33.6], [0.02, 6.8, 33.17], [-1.92, 8.18, 33.21], [-2.81, 8.8, 31.51], [-2.2, 6.56, 31.18], [-4.13, 7.92, 30.83], [-0.78, 7.37, 29.44], [-2.71, 8.73, 29.08], [-2.08, 6.47, 28.73], [-2.98, 7.11, 27.33], [-0.63, 7.26, 26.97], [-2.57, 8.63, 26.63], [-0.91, 5.65, 25.22], [-2.85, 7.02, 24.9], [-0.53, 7.2, 24.54], [-1.43, 7.83, 22.94], [-0.78, 5.58, 22.88], [-2.8, 6.98, 22.57], [3.73, 7.81, 33.6], [-4.25, 8.01, 33.17], [-1.07, 2.13, 33.21], [3.18, 10.01, 31.51], [3.79, 7.77, 31.18], [1.85, 9.13, 30.83], [0.08, 1.32, 29.44], [-1.86, 2.69, 29.08], [3.91, 7.68, 28.73], [3.01, 8.32, 27.33], [0.22, 1.22, 26.98], [-1.71, 2.58, 26.62], [-0.06, 14.12, 25.23], [3.13, 8.23, 24.87], [0.32, 1.14, 24.54], [-0.58, 1.77, 22.88], [0.04, 14.05, 22.84], [3.19, 8.17, 22.42], [-0.55, 9.02, 33.6], [1.73, 9.22, 33.17], [-0.21, 10.6, 33.21], [-1.1, 11.22, 31.51], [-0.49, 8.98, 31.18], [-2.42, 10.34, 30.83], [0.93, 9.79, 29.44], [-1.0, 11.15, 29.08], [-0.37, 8.89, 28.73], [-1.27, 9.53, 27.33], [1.08, 9.68, 26.97], [-0.85, 11.05, 26.63], [0.8, 8.07, 25.21], [-1.14, 9.44, 24.89], [1.17, 9.61, 24.52], [0.29, 10.24, 22.87], [0.89, 7.99, 22.82], [-1.09, 9.4, 22.46], [0.31, 2.97, 33.6], [-2.54, 10.43, 33.17], [0.64, 4.55, 33.21], [-0.24, 5.17, 31.51], [0.37, 2.93, 31.18], [-1.57, 4.3, 30.83], [1.79, 3.74, 29.44], [-0.15, 5.11, 29.08], [0.49, 2.84, 28.73], [-0.41, 3.48, 27.33], [1.93, 3.63, 26.99], [-0.0, 5.0, 26.63], [-3.49, 9.28, 25.24], [-0.28, 3.38, 24.88], [2.02, 3.56, 24.57], [1.17, 4.17, 22.7], [-3.38, 9.2, 22.9], [-0.24, 3.34, 22.44], [2.02, 5.39, 33.6], [-0.83, 12.85, 33.17], [2.35, 6.97, 33.21], [1.47, 7.59, 31.51], [2.08, 5.35, 31.18], [0.14, 6.72, 30.83], [3.5, 6.16, 29.44], [1.56, 7.52, 29.08], [2.2, 5.26, 28.73], [1.3, 5.9, 27.33], [3.64, 6.06, 26.98], [1.71, 7.42, 26.62], [-1.77, 11.7, 25.25], [1.43, 5.81, 24.9], [3.75, 5.99, 24.55], [2.86, 6.62, 22.99], [-1.67, 11.61, 22.95], [1.49, 5.76, 22.58]], "relaxed_positions_A": [[-2.57, 9.48, 6.72], [-0.0, 14.38, 8.06], [-0.0, 3.52, 8.26], [-2.57, 7.49, 8.14], [2.57, 5.33, 9.74], [-2.57, 8.93, 10.13], [-0.0, 3.67, 11.79], [-0.0, 14.46, 11.77], [-2.57, 10.88, 11.79], [-2.57, 9.07, 13.59], [2.57, 5.44, 13.59], [-0.0, 0.07, 15.4], [0.01, 3.6, 15.36], [-2.56, 7.24, 15.35], [2.63, 5.28, 17.12], [-2.54, 9.09, 17.45], [0.02, 3.42, 19.59], [0.02, 0.0, 18.79], [2.6, 3.8, 19.03], [2.63, 6.02, 20.38], [2.56, 9.48, 6.72], [-0.0, 7.12, 8.06], [-0.0, 10.77, 8.26], [2.56, 7.49, 8.14], [-2.57, 5.33, 9.74], [2.56, 8.93, 10.13], [-0.0, 10.93, 11.79], [-0.0, 7.2, 11.77], [2.56, 10.88, 11.79], [2.57, 9.07, 13.59], [-2.57, 5.44, 13.59], [0.0, 7.26, 15.42], [-0.0, 10.83, 15.32], [2.56, 7.24, 15.34], [-2.62, 5.28, 17.12], [2.49, 9.07, 17.49], [-0.13, 10.44, 19.9], [-0.06, 7.1, 18.9], [2.54, 10.99, 18.99], [-2.76, 5.73, 20.39], [1.23, 11.35, 33.89], [-1.62, 4.3, 33.45], [-3.56, 5.67, 33.5], [0.68, 13.55, 31.8], [1.29, 11.31, 31.46], [-0.64, 12.68, 31.11], [-2.42, 4.86, 29.72], [-4.35, 6.23, 29.37], [1.41, 11.22, 29.02], [0.51, 11.86, 27.62], [-2.27, 4.75, 27.28], [-4.2, 6.12, 26.9], [2.57, 10.4, 25.48], [0.63, 11.77, 25.15], [-2.18, 4.69, 24.81], [-3.1, 5.33, 23.25], [2.66, 10.32, 23.14], [0.69, 11.74, 22.68], [-2.19, 6.52, 33.89], [0.09, 6.72, 33.45], [-1.85, 8.09, 33.5], [-2.74, 8.72, 31.8], [-2.13, 6.47, 31.46], [-4.06, 7.84, 31.11], [-0.71, 7.28, 29.72], [-2.64, 8.65, 29.37], [-2.01, 6.38, 29.02], [-2.91, 7.02, 27.62], [-0.56, 7.17, 27.28], [-2.49, 8.54, 26.91], [-0.86, 5.56, 25.5], [-2.8, 6.94, 25.17], [-0.47, 7.11, 24.85], [-1.39, 7.75, 23.01], [-0.74, 5.52, 23.16], [-2.76, 6.9, 22.83], [3.8, 7.72, 33.89], [-4.18, 7.92, 33.45], [-1.0, 2.05, 33.5], [3.25, 9.93, 31.8], [3.86, 7.68, 31.46], [1.92, 9.05, 31.11], [0.15, 1.23, 29.72], [-1.79, 2.6, 29.37], [3.98, 7.59, 29.02], [3.08, 8.23, 27.62], [0.29, 1.13, 27.28], [-1.64, 2.5, 26.89], [-0.0, 14.03, 25.51], [3.19, 8.14, 25.15], [0.39, 1.05, 24.86], [-0.54, 1.69, 22.6], [0.07, 14.01, 23.13], [3.21, 8.09, 22.69], [-0.48, 8.93, 33.89], [1.8, 9.13, 33.45], [-0.14, 10.51, 33.5], [-1.03, 11.13, 31.8], [-0.42, 8.89, 31.46], [-2.35, 10.26, 31.11], [1.0, 9.7, 29.72], [-0.93, 11.07, 29.37], [-0.3, 8.8, 29.02], [-1.2, 9.44, 27.62], [1.15, 9.6, 27.27], [-0.78, 10.96, 26.9], [0.85, 7.99, 25.5], [-1.08, 9.35, 25.17], [1.23, 9.53, 24.81], [0.32, 10.18, 23.09], [0.9, 7.92, 23.14], [-1.06, 9.34, 22.72], [0.38, 2.89, 33.89], [-2.47, 10.34, 33.45], [0.71, 4.46, 33.5], [-0.17, 5.09, 31.8], [0.44, 2.84, 31.46], [-1.5, 4.21, 31.11], [1.86, 3.65, 29.72], [-0.08, 5.02, 29.37], [0.56, 2.76, 29.02], [-0.34, 3.39, 27.62], [2.0, 3.55, 27.28], [0.07, 4.91, 26.9], [-3.42, 9.19, 25.51], [-0.22, 3.29, 25.15], [2.09, 3.47, 24.86], [1.19, 4.12, 22.9], [-3.37, 9.13, 23.15], [-0.2, 3.29, 22.65], [2.09, 5.31, 33.89], [-0.76, 12.76, 33.45], [2.42, 6.88, 33.5], [1.54, 7.51, 31.8], [2.15, 5.26, 31.46], [0.21, 6.63, 31.11], [3.57, 6.07, 29.72], [1.63, 7.44, 29.37], [2.27, 5.17, 29.02], [1.37, 5.81, 27.62], [3.72, 5.96, 27.28], [1.79, 7.33, 26.89], [-1.72, 11.61, 25.51], [1.48, 5.72, 25.17], [3.81, 5.91, 24.83], [2.89, 6.55, 23.24], [-1.64, 11.53, 23.21], [1.53, 5.7, 22.82]], "largest_force_eV_per_A": 0.044}, "notes_on_the_results": {"warnings": ["Sr₃SnO has few states at its Fermi level, which its faces, strain or doping can therefore move, and it's calculated without spin–orbit coupling."]}, "run_times": ["structure search with the learned potential PET-MAD and D3 (148 atoms): 243 s on 16 vCPUs (AMD EPYC).", "r²SCAN+rVV10 relaxation of a slab in our DFT code, 2 runs (108 to 148 atoms): 168 to 1,279 s each on 16 vCPUs (Intel Xeon).", "r²SCAN+rVV10 single point of a slab in our DFT code (148 atoms): 388 s on 60 vCPUs (AMD EPYC).", "r²SCAN+rVV10 relaxation of a slab in our DFT code (40 atoms): 124 s on 16 vCPUs (Intel Xeon).", "r²SCAN+rVV10 single point of a slab in our DFT code (40 atoms): 774 s on 16 vCPUs (Intel Xeon).", "r²SCAN+rVV10 single point of a slab in our DFT code (108 atoms): 769 s on 16 vCPUs (Intel Xeon)."]}